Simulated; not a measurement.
{"formula": "CsScUSe5", "space_group": "Cmcm", "property": "a calculation that gave no result", "of": {"calculation": "the electrons' response", "settings": {"functional": "hse06"}}, "method": {"name": "the electrons' response in HSE06, for the crystal as relaxed in r²SCAN+rVV10", "program": "dft"}, "notes": ["The remaining notes are on the crystal's structure and ground state.", "A partly filled 5f shell has several states in r²SCAN, and a calculation can end in one that is up to 0.1 eV per atom above the lowest, with another gap and another ranking of the magnetic orders.", "The ground state's moments on uranium are the spins alone, without the orbital moments that spin–orbit coupling brings. The real moments on uranium, and their order, may be quite different, or they may vanish.", "r²SCAN puts the filled 5f levels of uranium too high and the empty ones too low, so the real gap may be much wider than r²SCAN's.", "r²SCAN+rVV10 can choose the wrong magnetic order, or give one to a crystal that really has none."], "structure": {"cell": {"a": 4.016, "b": 21.453, "c": 10.66}, "sites": [["Cs", "4c", 0, 0.1605, 0.25], ["Sc", "4a", 0, 0, 0], ["U", "4c", 0, 0.382, 0.25], ["Se", "4c", 0, 0.9794, 0.25], ["Se", "8f", 0, 0.2018, 0.6391], ["Se", "8f", 0, 0.4152, 0.5162]], "relaxed_in": "r²SCAN+rVV10", "starting_structure": "a calculated one from the Materials Project"}, "ground_state": {"method": "r²SCAN+rVV10", "program": "dft", "energy_above_hull_meV_per_atom": 0, "magnetic_order": "antiferromagnetic"}, "notes_on_the_results": {"notes": ["The electrons, or their response, did not reach self-consistency."]}, "run_times": {"this_calculation": ["HSE06 single point (32 atoms, 12 k-points, spin-polarised): 75 min on 16 vCPUs (AMD EPYC).", "HSE06 DFPT permittivity and Born charges with their ground state, stopped by an error, 2 runs (32 atoms, 12 k-points, spin-polarised): 7.3 to 9.2 h each on 32 vCPUs (AMD EPYC).", "Together these used 547 vCPU-hours."]}}